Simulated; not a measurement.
{"formula": "Mg6CuAu5", "space_group": "Cmmm", "property": "plasma frequency and Fermi velocity", "method": {"name": "r²SCAN", "program": "The DFT code and BoltzTraP2 26.3.1", "known_error": "In our tests on 28 metals, its plasma frequencies missed the measured ones by 13% in the median and were mostly too high, most of all in the magnets Fe and FeSn, at 1.7 and 2.6 times the measured."}, "notes": ["BoltzTraP2 interpolated the bands from 3141 irreducible k-points. The sums over the Fermi surface are at 300 K, without spin–orbit coupling. The plasma frequency is Drude's, unscreened. All electrons are taken to have one mean free path λ, which isn't calculated. Correlations that make electrons heavier are left out."], "values": {"plasma_frequency_eV": 7.87, "rms_fermi_velocity_1e5_m_per_s": 12.3, "resistivity_times_mean_free_path_1e-16_ohm_m2": 10.1, "lowest_plasma_frequency_eV": 7.58, "highest_plasma_frequency_eV": 8.11, "resistivity_times_mean_free_path_along_best_axis_1e-16_ohm_m2": 9.52, "resistivity_times_mean_free_path_along_worst_axis_1e-16_ohm_m2": 10.8}, "structure": {"cell": {"a": 4.61, "b": 13.844, "c": 6.444}, "sites": [["Mg", "4k", 0, 0, 0.2507], ["Mg", "8n", 0, 0.3347, 0.2459], ["Cu", "2b", 0.5, 0, 0], ["Au", "2c", 0.5, 0, 0.5], ["Au", "4i", 0, 0.1608, 0], ["Au", "4j", 0, 0.1703, 0.5]], "relaxed_in": "r²SCAN", "starting_structure": "a calculated one from the Alexandria database"}, "ground_state": {"method": "r²SCAN", "program": "dft", "energy_above_hull_meV_per_atom": 16, "magnetic_order": "none"}, "notes_on_the_results": {"notes": ["The plasma frequency is 8.11 eV along c, 7.91 along a and 7.58 along b, with a root mean square of 7.87. On their own k-mesh, these sums have 0.27 states per eV and atom at the Fermi level.", "The resistivity times λ is 9.52 × 10⁻¹⁶ Ω m² along c, 10.0 along a and 10.8 along b, with a harmonic mean of 10.1."]}, "run_times": {"this_property": ["r²SCAN single point with band energies, 13 runs (12 atoms, 216 k-points): from 10 s (bands at 72 k-points) to 29 s (bands at 785 k-points) on 16 vCPUs (AMD EPYC), summing to 4.4 min.", "BoltzTraP2, band interpolation and Boltzmann transport, 5 runs (12 atoms, 9 bands): from 14 s (171 irreducible k-points) to 59 s (3,141 irreducible k-points) on 4 vCPUs (Intel Xeon), summing to 2.1 min.", "Together these used 79 vCPU-minutes."]}}